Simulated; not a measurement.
{"material": "amorphous SiO₂/largely crystalline HfO₂ with an oxide layer of 50% Dy and 50% W", "family": "dipole layers between amorphous silica and largely crystalline hafnia", "design": {"dopant": "Dy", "codopant": "W", "share": 50}, "added_cations_1e14_per_cm2": {"Dy": 3.63, "W": 3.63}, "method": "Learned potentials made this structure. NEP89 quenched the two films, and PET-MAD relaxed them, and then, with every mass set to 25 u, melted the middle of the stack at 5000 K, held it at 3200 K for 4.5 ps, cooled it to 1400 K in 9 ps and then to 100 K, and relaxed it. r²SCAN in our DFT code at 500 eV (PAW, Γ point, dipole correction) then relaxed it for up to 12 steps, towards 0.12 eV/Å. Atoms tagged 0 stayed where the potentials put them, and those tagged 2 moved as one body. The undoped stacks' and crystalline oxides' values were calculated beforehand in our DFT code, with the same PAW files. A threshold shift is the vacuum step of a blank, which is the same stack with a layer of HfO₂, less this stack's. The learned potential is poor for open 4f shells, so it melted Y in place of Dy, and only the DFT relaxation tells the two apart. There Dy is trivalent, with its 4f electrons held in the core, so their levels are left out of the gap.", "check_against_measurements": "This method missed its check: for six elements, differences between mean shifts were 0.32 V off, where 0.25 was allowed and predicting no change gives 0.44. That supports a large change's direction, and not its size. The other quantities are unchecked. Measured with Dy alone, in other stacks: about −0.25 V from a 1 nm cap, of which an unknown share reached the interface (Van Elshocht et al., Journal of Vacuum Science and Technology B 27, 209, 2009). No measured shift was compared for W.", "limits": "There is no silicon channel, gate metal or fixed charge, and the layer was put at the interface by hand. The potentials have no explicit long-range electrostatics. PET-MAD's energies favour large dipoles more than r²SCAN's do, so it probably exaggerates differences between layers. The slab's free faces can set its gap. The melt's height is fixed by an assumed volume for each oxide, which the added thickness mostly repeats.", "note": "This is one small glass. Its step scatters from glass to glass by 0.6 to 1.2 V, depending on the layer, so only the mean of many is a prediction. A state's shares are as our DFT code divides it among the atoms, and another division would give other shares.", "caution": "Some of these results are doubtful; see the notes after them.", "zero_of_the_shifts": "The blank only adds HfO₂ to HfO₂, which should shift nothing, yet its vacuum step lies 0.26 ± 0.05 V from that of the stack with no layer, for an unknown cause. So the zero of these shifts is unsure by about that much, and those from the blank were mostly more negative than the measured ones.", "threshold_shift_of_all_cells_V": {"mean": -0.297, "standard_error": 0.073, "cells": 128, "mean_from_the_stack_with_no_layer": -0.032}, "r2SCAN": {"vacuum_step_hafnia_less_silica_eV": -1.104, "slab_gap_eV": 3.395, "highest_filled_state_shares": {"Si": 0.04, "O": 0.96, "Hf": 0.0, "W": 0.0, "Dy": 0.0}, "lowest_empty_state_shares": {"Si": 0.01, "O": 0.4, "Hf": 0.03, "W": 0.55, "Dy": 0.02}, "threshold_shift_V": 0.482, "largest_force_left_eV_per_angstrom": 0.115, "dopants": {"Dy": {"effective_coordination_number": 5.35, "oxygen_bond_angstrom": 2.274, "share_of_its_oxygens_on_Si": 0.5, "share_of_its_oxygens_on_Hf": 0.11}, "W": {"effective_coordination_number": 4.44, "oxygen_bond_angstrom": 1.832, "share_of_its_oxygens_on_Si": 0.21, "share_of_its_oxygens_on_Hf": 0.32}}, "Si_O_Si_bridges": 44, "oxygens_on_one_Si": 8, "O_O_bonds": 0}, "structure_from_the_learned_potentials": {"cell_angstrom": [10.5, 10.5, 30.0], "elements": "Si O O Si Si O O O O Si O O O Si O Si O Si O O O O Si O Si Si Si Si O O Si O O O Si Si Si Si O O O O Si O O O Si O O O O O O O O Si O O O O O O O O O Si O Si O Si O Si O O O Hf O O Hf O Hf Hf Hf O O Hf Hf O Hf O O O Hf O Hf O O O O O Hf Hf O O Hf O Hf O O O O O O Hf Hf O O Hf O O O O O Hf O Hf O O O Hf O Hf O O O Hf Hf O O Hf O O O O O O W Dy O O O O W W O O O Dy O O O W O O Dy O O Dy O O", "tags": "01111010111010101101110001110011001101001000010100111111110111100010000121221121212121122221121111212221221111211112212212112222221221121211212111111111111111111111111111", "positions_angstrom": [[6.169, 8.598, 8.469], [1.065, 9.958, 11.402], [9.465, 3.147, 9.601], [10.095, 9.849, 10.767], [8.936, 5.342, 13.2], [3.147, 6.063, 6.709], [2.842, 5.13, 10.783], [7.966, 6.501, 5.966], [5.356, 8.235, 9.919], [7.953, 8.057, 11.982], [4.01, 10.467, 15.373], [3.481, 0.656, 8.129], [6.55, 2.276, 12.208], [1.668, 5.991, 7.4], [6.441, 8.589, 12.281], [1.436, 3.488, 6.1], [2.475, 6.056, 14.051], [2.353, 10.062, 12.421], [7.749, 8.847, 8.66], [2.174, 1.095, 12.89], [5.291, 1.114, 10.143], [1.365, 7.229, 11.603], [9.06, 3.06, 6.446], [9.16, 4.525, 7.09], [2.323, 1.757, 8.317], [10.103, 3.911, 10.855], [3.594, 3.755, 10.463], [1.609, 6.166, 10.439], [2.502, 4.258, 5.087], [5.231, 5.897, 5.309], [8.831, 7.869, 9.302], [8.919, 4.31, 11.945], [0.892, 1.212, 8.838], [1.892, 6.64, 8.879], [4.943, 8.351, 11.509], [1.009, 2.227, 12.936], [6.396, 6.218, 6.453], [4.051, 6.611, 13.832], [6.425, 4.864, 7.391], [9.197, 1.808, 7.479], [9.281, 4.783, 17.384], [5.918, 7.503, 7.309], [6.14, 3.351, 6.814], [2.119, 2.193, 6.764], [5.834, 2.175, 7.883], [2.846, 2.965, 9.252], [3.899, 4.96, 5.737], [4.38, 6.992, 12.259], [10.445, 3.09, 5.506], [4.702, 3.563, 6.064], [7.974, 4.66, 14.281], [3.8, 9.528, 11.807], [0.246, 5.272, 10.35], [0.708, 2.9, 11.468], [5.233, 3.795, 10.171], [5.394, 2.42, 11.142], [3.852, 2.718, 11.718], [9.36, 0.631, 10.095], [7.493, 2.953, 5.931], [4.941, 5.283, 14.387], [8.078, 7.24, 10.599], [10.163, 8.688, 9.65], [2.033, 9.237, 13.798], [9.209, 6.753, 8.297], [0.376, 6.528, 6.479], [5.028, 0.92, 8.548], [9.071, 9.255, 11.939], [9.854, 1.72, 8.962], [5.696, 10.062, 8.048], [9.309, 6.097, 6.849], [1.32, 4.409, 7.46], [1.408, 4.819, 14.304], [7.461, 10.172, 23.095], [4.026, 3.457, 19.256], [2.207, 2.437, 24.861], [5.711, 3.808, 23.385], [10.369, 6.518, 18.856], [0.497, 9.129, 19.348], [3.963, 6.392, 24.488], [2.256, 8.782, 21.23], [2.211, 3.807, 23.388], [5.728, 10.015, 19.462], [9.21, 9.058, 23.388], [5.811, 0.991, 21.015], [5.714, 5.246, 24.911], [7.494, 2.133, 20.745], [0.417, 7.528, 20.725], [7.46, 7.646, 22.904], [0.463, 6.393, 24.488], [0.458, 7.645, 22.903], [9.211, 7.688, 24.861], [5.688, 8.754, 21.228], [2.422, 9.99, 19.447], [5.713, 10.497, 24.911], [2.444, 4.767, 19.479], [0.513, 3.794, 19.373], [5.939, 10.297, 17.404], [7.492, 0.758, 19.173], [2.208, 7.687, 24.863], [9.495, 1.069, 20.53], [2.21, 9.057, 23.389], [7.463, 6.393, 24.487], [3.956, 7.645, 22.905], [9.509, 9.16, 14.546], [0.461, 1.144, 24.486], [0.461, 10.171, 23.097], [0.494, 2.406, 20.836], [5.719, 6.217, 21.102], [2.009, 1.088, 20.63], [1.96, 5.618, 17.736], [0.457, 2.395, 22.901], [0.924, 4.524, 15.793], [9.124, 3.545, 21.209], [9.107, 4.866, 19.507], [7.428, 7.336, 20.825], [9.211, 10.496, 24.911], [3.954, 2.395, 22.902], [5.722, 4.821, 19.527], [0.463, 4.922, 23.098], [2.212, 10.496, 24.912], [2.306, 3.544, 21.269], [5.708, 2.438, 24.857], [4.09, 5.988, 19.291], [3.987, 7.39, 20.784], [2.214, 5.245, 24.913], [3.961, 1.144, 24.486], [9.208, 2.438, 24.857], [3.961, 4.921, 23.098], [5.709, 7.688, 24.859], [9.211, 3.809, 23.385], [7.399, 3.36, 19.105], [7.462, 1.144, 24.484], [3.96, 10.171, 23.098], [7.412, 5.948, 19.277], [5.765, 3.519, 21.188], [5.71, 9.059, 23.387], [4.026, 2.121, 20.768], [7.456, 2.397, 22.901], [9.255, 6.263, 21.043], [9.079, 9.884, 19.428], [9.212, 5.247, 24.911], [9.184, 8.816, 21.215], [7.462, 4.924, 23.095], [4.079, 0.728, 19.318], [10.044, 1.842, 13.513], [0.042, 5.46, 13.571], [6.32, 5.049, 15.589], [7.899, 2.32, 13.842], [8.952, 1.805, 16.207], [10.476, 7.023, 15.855], [2.279, 8.346, 16.308], [4.016, 8.712, 19.243], [9.391, 0.046, 15.689], [2.358, 9.996, 15.868], [7.438, 8.688, 19.313], [1.823, 3.426, 13.695], [8.571, 6.936, 13.035], [5.888, 9.224, 15.544], [7.512, 0.243, 14.975], [9.186, 9.787, 17.286], [4.51, 7.814, 14.732], [0.256, 5.795, 17.07], [6.556, 3.126, 15.506], [2.057, 6.294, 20.759], [0.456, 7.76, 13.57], [2.206, 0.182, 17.544], [6.959, 6.691, 15.71], [7.016, 1.792, 17.205], [0.708, 0.402, 15.5], [5.726, 4.852, 17.253]]}, "structure_after_r2SCAN": {"cell_angstrom": [10.5, 10.5, 30.0], "elements": "Si O O Si Si O O O O Si O O O Si O Si O Si O O O O Si O Si Si Si Si O O Si O O O Si Si Si Si O O O O Si O O O Si O O O O O O O O Si O O O O O O O O O Si O Si O Si O Si O O O Hf O O Hf O Hf Hf Hf O O Hf Hf O Hf O O O Hf O Hf O O O O O Hf Hf O O Hf O Hf O O O O O O Hf Hf O O Hf O O O O O Hf O Hf O O O Hf O Hf O O O Hf Hf O O Hf O O O O O O W Dy O O O O W W O O O Dy O O O W O O Dy O O Dy O O", "tags": "01111010111010101101110001110011001101001000010100111111110111100010000121221121212121122221121111212221221111211112212212112222221221121211212111111111111111111111111111", "positions_angstrom": [[6.169, 8.598, 8.469], [1.197, 9.96, 11.364], [9.501, 3.157, 9.617], [10.214, 9.864, 10.737], [9.21, 5.411, 13.226], [3.147, 6.063, 6.709], [2.914, 5.162, 10.748], [7.966, 6.501, 5.966], [5.447, 8.202, 9.912], [8.118, 8.071, 11.968], [4.524, 10.524, 15.175], [3.481, 0.656, 8.129], [6.67, 2.38, 12.088], [1.668, 5.991, 7.4], [6.614, 8.625, 12.262], [1.436, 3.488, 6.1], [2.759, 6.089, 13.945], [2.536, 10.072, 12.338], [7.749, 8.847, 8.66], [2.396, 1.123, 12.742], [5.302, 1.137, 10.136], [1.471, 7.283, 11.569], [9.06, 3.06, 6.446], [9.16, 4.525, 7.09], [2.323, 1.757, 8.317], [10.195, 3.894, 10.86], [3.657, 3.792, 10.41], [1.673, 6.188, 10.44], [2.502, 4.258, 5.087], [5.231, 5.897, 5.309], [8.874, 7.906, 9.274], [9.091, 4.277, 12.05], [0.892, 1.212, 8.838], [1.892, 6.64, 8.879], [5.109, 8.351, 11.499], [1.198, 2.201, 12.883], [6.396, 6.218, 6.453], [4.317, 6.668, 13.801], [6.425, 4.864, 7.391], [9.197, 1.808, 7.479], [9.84, 5.07, 17.33], [5.918, 7.503, 7.309], [6.14, 3.351, 6.814], [2.119, 2.193, 6.764], [5.834, 2.175, 7.883], [2.846, 2.964, 9.258], [3.899, 4.96, 5.737], [4.602, 6.967, 12.201], [10.445, 3.09, 5.506], [4.702, 3.563, 6.064], [8.3, 4.761, 14.367], [3.961, 9.522, 11.724], [0.315, 5.276, 10.401], [0.771, 2.843, 11.442], [5.275, 3.818, 10.048], [5.468, 2.485, 11.072], [3.963, 2.824, 11.702], [9.402, 0.636, 10.118], [7.493, 2.953, 5.931], [5.212, 5.367, 14.388], [8.202, 7.248, 10.598], [10.214, 8.735, 9.584], [2.295, 9.296, 13.752], [9.209, 6.753, 8.297], [0.376, 6.528, 6.479], [5.028, 0.92, 8.548], [9.24, 9.254, 11.935], [9.854, 1.72, 8.962], [5.696, 10.062, 8.048], [9.309, 6.097, 6.849], [1.32, 4.409, 7.46], [1.683, 4.884, 14.24], [8.089, 10.472, 22.96], [4.637, 3.755, 19.14], [2.835, 2.737, 24.726], [6.339, 4.108, 23.25], [10.991, 6.839, 18.728], [1.098, 9.455, 19.175], [4.591, 6.692, 24.353], [2.858, 9.101, 21.089], [2.839, 4.107, 23.253], [6.327, 10.269, 19.356], [9.838, 9.358, 23.253], [6.419, 1.286, 20.892], [6.342, 5.546, 24.777], [8.096, 2.43, 20.6], [1.02, 7.865, 20.585], [8.088, 7.946, 22.769], [1.091, 6.693, 24.353], [1.086, 7.945, 22.769], [9.839, 7.988, 24.726], [6.316, 9.052, 21.09], [3.032, 10.292, 19.292], [6.341, 10.797, 24.776], [3.059, 5.071, 19.339], [1.113, 4.114, 19.253], [6.455, 10.282, 17.26], [8.012, 1.08, 18.977], [2.836, 7.987, 24.728], [10.08, 1.405, 20.326], [2.838, 9.357, 23.254], [8.091, 6.693, 24.352], [4.584, 7.945, 22.77], [9.869, 9.459, 14.5], [1.089, 1.444, 24.351], [1.089, 10.471, 22.963], [1.108, 2.719, 20.701], [6.339, 6.53, 20.988], [2.616, 1.4, 20.453], [2.555, 5.851, 17.565], [1.085, 2.695, 22.767], [1.353, 4.664, 15.769], [9.762, 3.838, 21.107], [9.69, 5.156, 19.426], [8.063, 7.662, 20.692], [9.839, 10.796, 24.776], [4.582, 2.695, 22.767], [6.35, 5.124, 19.445], [1.091, 5.222, 22.963], [2.84, 10.796, 24.777], [2.915, 3.846, 21.132], [6.336, 2.738, 24.722], [4.699, 6.283, 19.175], [4.582, 7.674, 20.658], [2.842, 5.545, 24.778], [4.589, 1.444, 24.351], [9.836, 2.738, 24.722], [4.589, 5.222, 22.963], [6.337, 7.988, 24.724], [9.839, 4.109, 23.251], [8.038, 3.735, 19.075], [8.09, 1.445, 24.349], [4.588, 10.471, 22.963], [8.023, 6.29, 19.162], [6.36, 3.81, 21.082], [6.338, 9.359, 23.252], [4.64, 2.415, 20.631], [8.084, 2.697, 22.766], [9.878, 6.58, 20.93], [9.691, 10.237, 19.223], [9.84, 5.547, 24.776], [9.814, 9.15, 21.067], [8.09, 5.224, 22.961], [4.709, 1.021, 19.164], [10.277, 1.66, 13.502], [0.299, 5.55, 13.554], [6.661, 5.19, 15.514], [8.032, 2.46, 13.72], [9.308, 2.222, 15.821], [10.966, 7.231, 15.726], [2.754, 8.537, 16.327], [4.605, 8.995, 19.131], [9.97, 0.523, 15.39], [2.883, 10.139, 15.756], [8.092, 9.013, 19.176], [1.928, 3.445, 13.628], [8.786, 6.979, 13.019], [6.383, 9.222, 15.394], [7.832, 0.511, 14.908], [9.777, 10.462, 17.111], [4.804, 7.922, 14.605], [0.817, 6.054, 16.993], [6.728, 3.241, 15.404], [2.657, 6.61, 20.605], [0.643, 7.894, 13.545], [2.824, 0.461, 17.37], [7.21, 6.89, 15.48], [7.437, 1.73, 16.893], [1.305, 0.696, 15.352], [6.247, 5.096, 17.217]]}, "notes_on_the_results": {"known_limit": "Where our DFT code holds a lanthanide's 4f shell in the core, it uses pslibrary's PAW files with an added f projector. That projector was set by agreement with VASP, so a repeat in VASP isn't wholly independent. "}, "run_times": ["melt and quench of 2 cells with the learned potential PET-MAD, 64 runs (170 atoms): 2,054 to 5,430 s each on 4 vCPUs (AMD EPYC, Intel Xeon).", "r²SCAN relaxation in our DFT code, 128 runs (170 atoms): 115 to 960 s each on 16 vCPUs (AMD EPYC, Intel Xeon).", "HSE06 single point in our DFT code, 4 runs (170 atoms): 704 to 1,156 s each on 16 vCPUs (AMD EPYC, Intel Xeon)."]}